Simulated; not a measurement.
{"title": "Infrared bands before and after a step. PH₃(g) → PH₂* + H*, at two bonded surface atoms (bare Ge and bare Ge) on otherwise H-covered Si(110)", "sort": "dissociative adsorption", "process": "epitaxy on Si from the vapour, or its doping, pretreatment or contamination", "equation": "PH₃(g) → PH₂* + H*", "surface": "H-covered Si(110): unreconstructed. Each dangling bond bears H, except at the reacting site. The site is two bonded surface atoms (Ge and Ge), which are bare. What it costs to uncover a site isn't counted. In the equation, * marks a group on the surface.", "molecules": ["phosphine"], "series": [{"series": "dissociative adsorption, as the site's atoms change (reaction: PH₃(g) → PH₂* + H*; crystal: Si; face: (110); cover of the other sites: H; site: two bonded surface atoms)", "what_changes": "the site's atoms", "here": "at two bonded surface atoms (bare Ge and bare Ge)"}, {"series": "dissociative adsorption, as the face changes (reaction: PH₃(g) → PH₂* + H*; crystal: Si; cover of the other sites: H; site's atoms: Ge and Ge)", "what_changes": "the face", "here": "(110), at two bonded surface atoms (bare Ge and bare Ge)"}, {"series": "dissociative adsorption, as the reaction changes (crystal: Si; face: (110); cover of the other sites: H; at two bonded surface atoms (bare Ge and bare Ge))", "what_changes": "the reaction", "here": "PH₃(g) → PH₂* + H*"}], "method": {"structures": "The slab has 5 atomic layers, and was built at the bulk's r²SCAN+rVV10 lattice constants. Its lowest layer is held, as is the underside's ending of H. The top's reconstruction and cover were chosen, and weren't tested against others. A learned potential (or in a few steps a rule) proposed the step's product, and r²SCAN+rVV10 in our DFT code relaxed it and the surface before the step. Lower forms may exist. The periodic cell is 11.53 by 10.87 Å at 90°, with about 10 Å of vacuum along z. For this record each method relaxed all but the 24 held atoms again, in that same cell, by our quasi-Newton optimiser on VASP's forces, to 0.015 eV/Å unless a doubt says otherwise.", "dft": "Plane-wave PAW DFT in VASP 6.6.1, with a cutoff of 520 eV, a 2×2 mesh of k-points shifted from Γ by 0.5 and 0.5 of a step, Gaussian smearing of 0.02 eV, a dipole correction, and no spin unless a note says so. A value is r²SCAN+rVV10's unless it names another method.", "vibrations": "Each method's force constants are from central differences of its forces, at ±0.03 Å, or ±0.015 Å for an H on C, N, O, F or another H. Only the atoms whose positions are listed move: the added and the reacting groups, some other groups whose bond to H the step stretches, shortens or turns, and some of the atoms that hold them. The others are held in place, and atoms that a translation of the slab relates share their constants.", "bands": "A band gathers nearby modes with one assignment, and gives their summed intensity and their mean wavenumber, weighted by the intensities of r²SCAN+rVV10's modes. Another method's modes, and those with every moving H replaced by D, are matched by overlap, and left out where that is poor. Modes under 300 cm⁻¹ aren't given, nor the slab's own, nor most that are dark because like groups move out of phase. A band's coupling is the kinetic energy that the held neighbours would have as free masses, as a share of its own. It's stated from 4%, where the band is less sure, and the band is left out from 8%, or from 30% for a ligand's own motion. Some that are given still lie among the slab's own phonons, and would mix with them.", "assignments": "Our code makes the assignments, by each bond's share of the potential energy and the bends' kinetic energies. Shares are rough for bends, and for bonds in a ring or a bridge, so a name with a share under half is unsure too. “On” lists a group's bonded neighbours, and a dash says nothing of a bond's order. A force constant is the Cartesian one between the bond's two atoms, along the bond, and not a valence one.", "intensities": "An intensity is the usual double-harmonic one, per mole of cells, for only the named directions of the field. The normal one is from the slope of the whole cell's dipole, so it includes the slab's screening, and is that for a field in the vacuum. That slope is found from the forces in fields of ±0.1 V/Å. The in-plane one sums both directions, from PBEsol's Born charges by perturbation theory, with no dipole correction. These are rough on so few k-points, and what their sum misses zero by is taken off the slab's own heavy atoms. ", "anharmonicity": "“With anharmonicity” is an estimate for stretches of H, which takes each bond as a Morse oscillator whose exponent is from DFT's forces at ±0.06 Å, with one exponent for all of a carbon's H. It's rough for hydrogen-bonded groups."}, "known_errors": ["Against 31 measured bands of groups on semiconductors, r²SCAN+rVV10's wavenumbers (with anharmonicity for stretches of H, and otherwise harmonic) are a median 0.6% off, or 12 cm⁻¹, with 12 too high. 30 are within 6%, and the worst is 7% off. Of 23 differences of 20 cm⁻¹ or more between like bands, 23 have the right sign, and their median error is 30%. That passed our marks, which were a median of 2.5%, nine in ten within 6%, four signs in five, and differences to 50%.", "Intensities weren't checked on surfaces. In 21 measured bands of 8 small gases, r²SCAN+rVV10's are a median 18% off, and lie between 0.7 and 1.6 times the measured ones, which are themselves unsure by 10 to 20%.", "The former's intensities of over 10 km/mol changed by a median of under 1% (at most 87%).", "The former's intensities of over 10 km/mol changed by a median 3% (at most 25%).", "Wavenumbers are unscaled, and are for this one structure at rest, with its periodic images moving in phase. Overtones, Fermi resonances, line widths, temperature, other conformers and sites, and coupling to groups that are held are all left out."], "before_the_step": {"moving_atoms": "Si₃H₃", "modes_given": "9 of 18", "bands": [{"assignment": "Si–H stretch of SiH on three Si", "at": "Si8 Si9", "modes": 2, "harmonic_per_cm": {"r²SCAN+rVV10": 2141, "rev-vdW-DF2": 2064, "PBEsol": 2078}, "with_anharmonicity_per_cm": 2061, "harmonic_with_D_per_cm": 1540, "bond_Å": {"r²SCAN+rVV10": 1.496, "rev-vdW-DF2": 1.509, "PBEsol": 1.51}, "force_constant_eV_per_Å2": 15.7}, {"assignment": "Si–H stretch of SiH on Ge and two Si", "at": "Si4", "modes": 1, "harmonic_per_cm": {"r²SCAN+rVV10": 2129, "rev-vdW-DF2": 2048, "PBEsol": 2061}, "with_anharmonicity_per_cm": 2048, "harmonic_with_D_per_cm": 1531, "bond_Å": {"r²SCAN+rVV10": 1.497, "rev-vdW-DF2": 1.511, "PBEsol": 1.513}, "force_constant_eV_per_Å2": 15.6}, {"assignment": "bend of SiH on three Si", "at": "Si8 Si9", "modes": 4, "harmonic_per_cm": {"r²SCAN+rVV10": 626, "rev-vdW-DF2": 603, "PBEsol": 590}, "range_per_cm": [618, 635], "harmonic_with_D_per_cm": 468, "normal_intensity_km_per_mol": {"r²SCAN+rVV10": 1.8, "rev-vdW-DF2": 1.6, "PBEsol": 1.5}}, {"assignment": "bend of SiH on Ge and two Si", "at": "Si4", "modes": 2, "harmonic_per_cm": {"r²SCAN+rVV10": 614, "rev-vdW-DF2": 590, "PBEsol": 578}, "range_per_cm": [609, 642], "harmonic_with_D_per_cm": 454, "normal_intensity_km_per_mol": {"r²SCAN+rVV10": 1.8, "rev-vdW-DF2": 2.0, "PBEsol": 1.1}}], "agreement": "rev-vdW-DF2's wavenumbers lie a mean 3.7% below r²SCAN+rVV10's. PBEsol's wavenumbers lie a mean 4.4% below r²SCAN+rVV10's.", "positions_Å": "Si4 1.92 2.67 13.63; Si8 3.84 6.80 13.62; Si9 7.69 6.80 13.62; H75 1.83 3.59 14.81; H78 3.85 5.91 14.82; H79 7.68 5.91 14.82"}, "after_the_step": {"moving_atoms": "Ge₂Si₃PH₆", "modes_given": "18 of 36", "bands": [{"assignment": "P–H stretch of PH₂ on Ge", "at": "P83", "modes": 2, "harmonic_per_cm": {"r²SCAN+rVV10": 2382, "rev-vdW-DF2": 2291, "PBEsol": 2297}, "range_per_cm": [2377, 2408], "with_anharmonicity_per_cm": 2291, "harmonic_with_D_per_cm": 1709, "normal_intensity_km_per_mol": {"r²SCAN+rVV10": 0.4, "rev-vdW-DF2": 0.3, "PBEsol": 0.1}, "in_plane_intensity_km_per_mol": {"PBEsol": 28}, "bond_Å": {"r²SCAN+rVV10": 1.419, "rev-vdW-DF2": 1.432, "PBEsol": 1.435}, "force_constant_eV_per_Å2": 20.0}, {"assignment": "Si–H stretch of SiH on three Si", "at": "Si8 Si9", "modes": 2, "harmonic_per_cm": {"r²SCAN+rVV10": 2164, "rev-vdW-DF2": 2092, "PBEsol": 2090}, "range_per_cm": [2162, 2168], "with_anharmonicity_per_cm": 2085, "harmonic_with_D_per_cm": 1556, "bond_Å": {"r²SCAN+rVV10": 1.492, "rev-vdW-DF2": 1.504, "PBEsol": 1.507}, "force_constant_eV_per_Å2": 16.0}, {"assignment": "Si–H stretch of SiH on Ge and two Si", "at": "Si4", "modes": 1, "harmonic_per_cm": {"r²SCAN+rVV10": 2147, "rev-vdW-DF2": 2071, "PBEsol": 2080}, "with_anharmonicity_per_cm": 2066, "harmonic_with_D_per_cm": 1544, "bond_Å": {"r²SCAN+rVV10": 1.495, "rev-vdW-DF2": 1.507, "PBEsol": 1.509}, "force_constant_eV_per_Å2": 15.8}, {"assignment": "Ge–H stretch of GeH on Ge and two Si", "at": "Ge2", "modes": 1, "harmonic_per_cm": {"r²SCAN+rVV10": 2062, "rev-vdW-DF2": 1972, "PBEsol": 2002}, "with_anharmonicity_per_cm": 1982, "harmonic_with_D_per_cm": 1468, "normal_intensity_km_per_mol": {"r²SCAN+rVV10": 11, "rev-vdW-DF2": 11, "PBEsol": 8.6}, "in_plane_intensity_km_per_mol": {"PBEsol": 130}, "bond_Å": {"r²SCAN+rVV10": 1.541, "rev-vdW-DF2": 1.556, "PBEsol": 1.549}, "force_constant_eV_per_Å2": 14.9}, {"assignment": "scissor of PH₂ on Ge", "at": "P83", "modes": 1, "harmonic_per_cm": {"r²SCAN+rVV10": 1081, "rev-vdW-DF2": 1051, "PBEsol": 1020}, "harmonic_with_D_per_cm": 775, "normal_intensity_km_per_mol": {"r²SCAN+rVV10": 0.2, "rev-vdW-DF2": 0.1, "PBEsol": 0.0}}, {"assignment": "rock of PH₂ on Ge", "at": "P83", "modes": 1, "harmonic_per_cm": {"r²SCAN+rVV10": 681, "rev-vdW-DF2": 653, "PBEsol": 648}, "harmonic_with_D_per_cm": 491, "normal_intensity_km_per_mol": {"r²SCAN+rVV10": 0.0, "rev-vdW-DF2": 0.0, "PBEsol": 0.0}}, {"assignment": "bend of SiH on three Si", "at": "Si8 Si9", "modes": 4, "harmonic_per_cm": {"r²SCAN+rVV10": 633, "rev-vdW-DF2": 608, "PBEsol": 589}, "range_per_cm": [609, 661], "harmonic_with_D_per_cm": 472, "normal_intensity_km_per_mol": {"r²SCAN+rVV10": 0.9, "rev-vdW-DF2": 0.9, "PBEsol": 1.4}}, {"assignment": "bend of GeH on Ge and two Si", "at": "Ge2", "modes": 2, "harmonic_per_cm": {"r²SCAN+rVV10": 576, "rev-vdW-DF2": 555, "PBEsol": 547}, "range_per_cm": [568, 582], "harmonic_with_D_per_cm": 413, "normal_intensity_km_per_mol": {"r²SCAN+rVV10": 1.2, "rev-vdW-DF2": 1.2, "PBEsol": 0.9}}, {"assignment": "Ge–P stretch of PH₂ on Ge", "at": "P83", "modes": 1, "harmonic_per_cm": {"r²SCAN+rVV10": 337, "rev-vdW-DF2": 322, "PBEsol": 334}, "harmonic_with_D_per_cm": 330, "normal_intensity_km_per_mol": {"r²SCAN+rVV10": 0.8, "rev-vdW-DF2": 0.7, "PBEsol": 0.7}, "in_plane_intensity_km_per_mol": {"PBEsol": 0.7}, "bond_Å": {"r²SCAN+rVV10": 2.347, "rev-vdW-DF2": 2.367, "PBEsol": 2.342}, "force_constant_eV_per_Å2": 8.0}], "agreement": "rev-vdW-DF2's wavenumbers lie a mean 3.8% below r²SCAN+rVV10's, and it agrees on the order of 7 of 7 pairs of bands 20 to 200 cm⁻¹ apart. PBEsol's wavenumbers lie a mean 4.2% below r²SCAN+rVV10's, and it agrees on the order of 7 of 7 pairs of bands 20 to 200 cm⁻¹ apart.", "positions_Å": "Ge2 3.81 1.32 13.64; Si4 1.90 2.72 13.63; Ge5 5.79 2.70 13.70; Si8 3.83 6.83 13.63; Si9 7.72 6.83 13.62; H75 1.89 3.59 14.85; H78 3.78 5.97 14.84; H79 7.79 5.97 14.83; P83 5.74 3.61 15.86; H84 3.79 0.42 14.90; H85 4.33 3.80 15.86; H86 5.99 4.96 15.50"}, "difference_spectrum": {"about": "r²SCAN+rVV10's harmonic spectrum of the moving groups alone, after the step less before, for a field along the normal, with Gaussian lines 20 cm⁻¹ wide at half height. These are its largest peaks above 950 cm⁻¹ that come from the bands given, each as the km/mol of one line of the same height. A band that only shifts makes a loss beside a gain, though one of the two can be too low or too weak to be listed. Gases aren't included. Nor are any groups that were held, whose intensities can change by as much or more, as an adsorbate screens or turns them.", "peaks": [{"per_cm": 2165, "mostly": "Si–H stretch of SiH on three Si"}, {"per_cm": 2138, "mostly": "Si–H stretch of SiH on three Si"}, {"per_cm": 2062, "gain": 11, "mostly": "Ge–H stretch of GeH on Ge and two Si"}], "held_groups": "By PBEsol's forces in fields of ±0.1 V/Å, and with each bond as a local mode, the held bonds' stretches' summed normal intensity goes from 48 to 41 km/mol for 7 Si–H."}, "run_times": ["r²SCAN+rVV10 relaxation in VASP, after a rough warm-up in PBEsol, 2 runs (82 to 86 atoms): 402 to 776 s each on 32 vCPUs (AMD EPYC, Intel Xeon).", "r²SCAN+rVV10 force constants and dipole derivatives by finite differences in VASP, after a rough warm-up in PBEsol, 6 runs (82 to 86 atoms): 1,672 to 5,370 s each on 32 vCPUs (AMD EPYC, Intel Xeon).", "r²SCAN+rVV10 forces in two fields along the normal in VASP, after a rough warm-up in PBEsol, 2 runs (82 to 86 atoms): 462 to 548 s each on 32 vCPUs (Intel Xeon).", "rev-vdW-DF2 relaxation in VASP, after a rough warm-up in PBEsol, 2 runs (82 to 86 atoms): 658 to 785 s each on 16 vCPUs (AMD EPYC).", "rev-vdW-DF2 force constants and dipole derivatives by finite differences in VASP, after a rough warm-up in PBEsol, 3 runs (82 to 86 atoms): 4,996 to 6,531 s each on 16 vCPUs (AMD EPYC, Intel Xeon).", "rev-vdW-DF2 forces in two fields along the normal in VASP, after a rough warm-up in PBEsol, 2 runs (82 to 86 atoms): 529 to 602 s each on 16 vCPUs (AMD EPYC).", "PBEsol relaxation in VASP, after a rough warm-up in PBEsol, 2 runs (82 to 86 atoms): 452 to 639 s each on 16 vCPUs (AMD EPYC, Intel Xeon).", "PBEsol force constants and dipole derivatives by finite differences in VASP, after a rough warm-up in PBEsol, 3 runs (82 to 86 atoms): 2,005 to 4,120 s each on 16 vCPUs (AMD EPYC, Intel Xeon).", "PBEsol Born charges by perturbation theory in VASP, after a rough warm-up in PBEsol, 2 runs (82 to 86 atoms): 1,851 to 2,378 s each on 16 vCPUs (AMD EPYC).", "PBEsol forces in two fields along the normal in VASP, after a rough warm-up in PBEsol, 2 runs (82 to 86 atoms): 333 to 508 s each on 16 vCPUs (AMD EPYC)."]}